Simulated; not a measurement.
{"material": "amorphous Si₇₈B₂₂ oxynitride with 21% N", "nominal_atomic_percent": {"B": 8.12, "N": 13.25, "O": 49.85, "Si": 28.78}, "how_its_cells_were_made": "The learned potential PET-MAD-S 1.6 cooled 6 melts of about 101 atoms (starting temperature 4200 to 4500 K) at 120 K/ps, with its pressure corrected to DFT's, to 45% of their starting temperature, and then to 300 K in a few ps. VASP, in r²SCAN+rVV10 without spin, then relaxed each glass's atoms and volume at 0 K. Springs kept the hot anions from pairing. So fast a quench leaves more disorder than a real glass has, and the composition may really crystallise or unmix.", "caution": "Some of these results are doubtful; see the notes after them.", "cell": "Number 4 of 6. One cell's values scatter about the glass's.", "atoms_in_the_cell": {"B": 8, "N": 12, "O": 48, "Si": 27}, "structure": {"method": "A learned potential's quench, last relaxed in r²SCAN+rVV10 by our DFT code.", "cubic_cell_side_angstrom": 10.476, "positions_angstrom": {"B": [[5.7, 2.46, 5.42], [2.75, 8.99, 1.34], [0.7, 1.42, 8.25], [6.8, 0.49, 9.12], [3.25, 5.47, 6.57], [7.06, 8.21, 9.77], [8.9, 7.28, 0.51], [3.77, 5.98, 4.2]], "N": [[1.35, 3.7, 5.41], [9.96, 7.41, 1.53], [7.88, 0.54, 9.81], [9.11, 10.19, 1.66], [5.28, 1.03, 5.65], [1.6, 9.34, 2.24], [8.4, 8.37, 10.25], [2.98, 4.47, 7.55], [9.71, 1.85, 5.67], [8.08, 6.08, 0.34], [1.56, 8.56, 8.13], [1.73, 0.85, 9.04]], "O": [[4.02, 8.76, 1.86], [6.88, 4.4, 2.36], [2.9, 6.86, 6.75], [0.89, 4.8, 9.47], [9.96, 0.87, 8.05], [2.89, 1.71, 6.29], [6.91, 7.71, 8.51], [6.02, 6.93, 1.92], [2.9, 4.89, 0.72], [3.67, 7.33, 4.38], [7.69, 0.43, 6.68], [5.93, 2.84, 4.15], [9.91, 9.63, 6.17], [9.77, 8.77, 3.75], [3.63, 5.13, 5.29], [10.15, 4.72, 1.37], [7.34, 4.88, 8.04], [4.65, 3.14, 1.86], [6.19, 4.71, 10.41], [6.53, 9.58, 2.44], [7.18, 5.43, 5.4], [8.35, 0.94, 3.76], [10.11, 3.23, 3.5], [0.08, 9.74, 10.18], [2.61, 9.11, 0.0], [1.22, 7.96, 5.16], [3.29, 9.55, 5.77], [0.93, 5.59, 3.39], [2.29, 3.43, 2.87], [8.93, 5.8, 3.55], [0.6, 0.92, 3.45], [9.43, 4.58, 6.1], [2.89, 3.06, 9.67], [5.97, 8.91, 6.42], [5.95, 8.63, 10.48], [6.87, 1.67, 1.92], [0.48, 2.53, 0.22], [5.78, 0.39, 8.31], [2.42, 1.23, 1.28], [4.31, 8.25, 8.26], [3.17, 0.74, 3.77], [3.02, 6.3, 9.3], [5.83, 3.4, 6.45], [0.85, 2.73, 7.57], [9.23, 7.14, 5.77], [4.0, 5.44, 3.0], [5.41, 6.21, 6.98], [8.89, 3.81, 9.7]], "Si": [[2.75, 8.05, 5.5], [9.28, 0.53, 6.63], [1.97, 0.5, 2.69], [5.63, 7.74, 7.53], [2.34, 3.17, 6.69], [1.97, 1.93, 10.36], [7.65, 4.87, 9.62], [8.99, 9.96, 10.46], [6.11, 2.97, 2.54], [2.56, 4.73, 9.52], [5.61, 8.49, 1.59], [9.77, 1.7, 3.97], [10.11, 5.93, 2.42], [6.15, 0.03, 6.7], [7.67, 0.31, 2.4], [10.15, 8.36, 5.24], [1.09, 4.0, 3.75], [10.38, 3.29, 6.18], [10.31, 8.99, 2.23], [1.47, 9.62, 9.38], [6.41, 4.92, 6.72], [3.46, 4.23, 2.05], [8.73, 5.74, 5.15], [6.71, 5.6, 1.27], [10.33, 4.0, 10.42], [2.83, 7.58, 8.37], [3.63, 0.61, 5.32]]}}, "density": {"method": "The volume that VASP's r²SCAN+rVV10 gave after the learned potential's quench.", "known_error": "It was 4% from the measured density (root mean square) in 45 oxide glasses and dense films.", "g_per_cm3": 2.57}, "thermal_conductivity": {"method": "Calculated by the harmonic theory of Allen and Feldman, in r²SCAN+rVV10 without spin, by our plane-wave PAW DFT code. That relaxed the cell's atoms again at its volume, to 0.003 eV/Å, and found its force constants by perturbation theory, at 500 eV and Γ. They were interpolated to 4×4×4 wavevectors, with the long-ranged forces of the Born charges. A mode's diffusivity sums its couplings to the others by the heat flux, and we gave that sum's delta function a Gaussian's standard deviation of 1.8 meV, which is four spacings of the lower half of the modes. The modes have Bose–Einstein statistics, and the structure is frozen at every temperature. Anharmonicity, the long free paths of sound waves, any electrons' heat and a film's interfaces are left out.", "known_error": "It usually reads low, and it failed its check on films. For about 55 bulk oxide glasses at room temperature, it gave a median 0.8 of the measured value, and 0.65 to 1.1 for eight in ten. About a quarter of those were measured as diffusivities, which we multiplied by our own heat capacities. For 19 oxide and nitride films the median was 0.8 too, but that range was 0.5 to 1.6, and it predicted the changes between one laboratory's films no better than assuming none. In–Zn and In–Ga–Zn oxides read 0.45 to 0.75, and no oxide of Hf or Zr could be checked. Other temperatures are nearly unchecked, and the cold values can be much lower still, as Si₃N₄'s was at 100 K.", "at_300_k_w_per_m_k": 1.01, "along_x_y_and_z_at_300_k_w_per_m_k": [0.944, 1.19, 0.908], "by_temperature_w_per_m_k": {"100 K": 0.456, "150 K": 0.662, "200 K": 0.813, "250 K": 0.927, "300 K": 1.01, "400 K": 1.14, "500 K": 1.21, "600 K": 1.26}}, "dielectric_response": {"method": "Perturbation theory in r²SCAN+rVV10 by our DFT code, on a shifted 2×2×2 mesh, with the ions' part from the harmonic modes at Γ. One soft mode can dominate that part in a cell.", "known_error": "These weren't themselves checked against measurements. In 356 oxide cells both constants were a median 2% above those of a method in VASP, whose static constant erred by about 25% against measured oxides. That one was 1.6 to 1.8 times too high for five of nine films with much La or Zr, and only 0.4 to 0.6 of the four highest measured constants, those of Nb₂O₅, SrTa₂O₆, LaLuO₃ and a bismuth borate.", "electronic_dielectric_constant": 2.65, "static_dielectric_constant": 5.21, "mean_born_charges_e": {"B": 2.13, "N": -1.97, "O": -1.74, "Si": 3.33}}, "notes_on_the_results": {"caution": ["In this cell, as last relaxed in r²SCAN+rVV10 by our DFT code, boron has only two neighbours within 2 Å at 1 of 8 sites. The learned potential's fast quench often leaves such atoms, which a real glass needn't have. In r²SCAN+rVV10, cells with them typically have a harmonic mode at 1,800 to 2,100 cm⁻¹, which cells without them lack."]}, "run_times": ["r²SCAN+rVV10 relaxation, perturbation theory with a field and Allen–Feldman sums in our DFT code (95 atoms): 331 s on 16 vCPUs (AMD EPYC)."]}